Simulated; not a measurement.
{"formula": "La6N3S4Br", "space_group": "Pnma", "property": "refractive index and optical absorption", "method": {"name": "r²SCAN by independent particles, moved to HSE06's gap, without excitons, local fields, phonons or spin–orbit coupling", "program": "dft", "known_error": "In our tests on 54 crystals with direct gaps over 1.2 eV, it missed the refractive index measured below the gap by 3% on average, while Abbe numbers were about a quarter too high, and absorption near the edge was often only half the measured."}, "notes": ["r²SCAN misplaces the f levels of La, so the transitions from or to them are unreliable.", "The onsets share the error of HSE06's gap. In our tests on 150 semiconductors to which it gave 1 to 4 eV, HSE06 missed the measured gap by 0.3 eV on average, and was up to about 1 eV too narrow in ionic ones.", "The remaining notes are on the crystal's structure and ground state.", "The gap in r²SCAN is typically 20 to 30% too narrow, by our tests."], "values": {"refractive_index_at_long_wavelengths": 2.44, "electronic_permittivity": 5.93, "refractive_index_at_589_nm": 2.59, "refractive_index_at_589_nm_by_polarisation": {"along a": 2.58, "along b": 2.57, "along c": 2.62}, "birefringence_at_long_wavelengths": 0.035, "birefringence_at_589_nm": 0.047, "abbe_number": null, "onset_of_direct_absorption_at_1_per_μm_eV": 2.72, "onset_above_band_gap_eV": 0.52, "onset_of_direct_absorption_at_10_per_μm_eV": 3.5, "direct_absorption_at_589_nm_per_μm": 0, "efficiency_of_an_ideal_solar_cell_0.5_μm_thick_by_direct_absorption_percent": 7.0}, "structure": {"cell": {"a": 11.695, "b": 4.112, "c": 27.915}, "sites": [["La", "4c", 0.059, 0.25, 0.0782], ["La", "4c", 0.0588, 0.25, 0.8083], ["La", "4c", 0.0992, 0.25, 0.5364], ["La", "4c", 0.1264, 0.25, 0.2831], ["La", "4c", 0.2512, 0.25, 0.6718], ["La", "4c", 0.2544, 0.25, 0.9369], ["N", "4c", 0.3844, 0.25, 0.7377], ["N", "4c", 0.4017, 0.25, 0.986], ["N", "4c", 0.4348, 0.25, 0.6263], ["S", "4c", 0.2945, 0.25, 0.1026], ["S", "4c", 0.3133, 0.25, 0.3637], ["S", "4c", 0.3551, 0.25, 0.4958], ["S", "4c", 0.3663, 0.25, 0.2362], ["Br", "4c", 0.46, 0.25, 0.8624]], "relaxed_in": "r²SCAN", "starting_structure": "a measured one from the Crystallography Open Database"}, "ground_state": {"method": "r²SCAN", "program": "dft", "energy_above_hull_meV_per_atom": 0, "magnetic_order": "none"}, "notes_on_the_results": {"notes": ["Every transition is moved up by 0.56 eV, which makes the least direct gap 2.44 eV, as in HSE06. The band gap in HSE06 is 2.21 eV, and without phonons nothing is absorbed between the two.", "The transition across r²SCAN's least direct gap, at Γ, is weak: its Kane energy 2|p|²/m is 0.01 eV, as a mean over polarisations (0.04 along a, 0.00 along b and 0.00 along c). That is summed over the 2 transitions within about 0.03 eV of the lowest. The first transition at that point whose mean Kane energy is 1 eV or more lies 1.08 eV higher.", "Some polarisation reaches 1 per μm at 2.67 eV, and at 2.94 eV all of them do, a spread of 0.27 eV. By axis, it is first reached at 2.67 eV along a, 2.94 eV along b and 2.74 eV along c.", "Up to 9 eV, the mean ε₂, smoothed by 0.1 eV, has peaks of 7.7 at 5.5 eV and 7.2 at 8.1 eV.", "The mean index rises by 0.1478 from 656 to 486 nm, for an Abbe number of 10.7, which doesn't count, since the crystal absorbs at or near those wavelengths.", "Sunlight (AM1.5G) offers 10.5 mA/cm² above the band gap of 2.21 eV, of which a film 500 nm thick on a mirror, with no reflection at its front, absorbs 4.0 by direct transitions. With only the radiative loss of a perfect absorber with that gap, a film's efficiency would be 7.0%."]}, "run_times": {"this_property": ["HSE06 single point with band energies (56 atoms, 6 k-points, bands at 6 k-points): 71 s on 32 vCPUs (AMD EPYC).", "r²SCAN single point with independent-particle optics (56 atoms, 21 k-points, 757 bands, k·p interpolation between the k-points): 3.4 min on 16 vCPUs (AMD EPYC).", "r²SCAN single point with independent-particle optics (56 atoms, 21 k-points, 1 k-point for the optics, 382 empty bands): 97 s on 16 vCPUs (AMD EPYC).", "Together these used 2.0 vCPU-hours."]}}